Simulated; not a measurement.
{"formula": "BaWTeO5F2", "space_group": "P2_1/c", "property": "point defect", "of": {"defect": "Cl on O's site", "site": ["O", "4e", 0.2657, 0.736, 0.7684]}, "method": {"name": "r²SCAN supercell at one k-point, searched from several starting structures in PBEsol, corrected for its size, and set against HSE06's band edges", "program": "VASP 6.6.1, with our DFT code for the band edges and the permittivity, and pydefect 0.10.1 for the correction"}, "notes": ["Charges from +1 to −1 were calculated, in a supercell of 80 atoms whose images lie 11.0 Å apart. There, at one mean-value k-point, away from Γ, VASP relaxed eleven defect structures with PBEsol, and then, with r²SCAN, the best at each charge that the defect held. A relaxation stops, often at its first step in the second functional, once it is predicted to gain under 4 meV more in the first or 8 meV in the second, and that gain is counted. One that runs out of steps may have up to 50 meV left. The size correction (after Kumagai and Oba) uses a static permittivity of 8 to 27 by axis. Of three sites it is on the one that is lowest at a charge of +1, by 0.42 and 0.50 eV in PBEsol. Its other charges were started only there, and on another site its levels may differ. Of the five sites that O has, only three were calculated.", "The remaining notes are on the crystal's structure and ground state.", "In a wide-gap oxide of Ti, V, Nb, Ta, Mo or W, the gap in r²SCAN is typically 0 to 15% below the measured edge of absorption, by our tests."], "caution": "Some of these results are doubtful; see the notes after them.", "structure": {"cell": {"a": 5.488, "b": 9.968, "c": 12.33, "beta": 115.14}, "sites": [["Ba", "4e", 0.0793, 0.044, 0.3378], ["W", "4e", 0.3875, 0.2349, 0.641], ["Te", "4e", 0.4287, 0.6114, 0.5714], ["O", "4e", 0.2657, 0.736, 0.7684], ["O", "4e", 0.2885, 0.0984, 0.15], ["O", "4e", 0.2925, 0.1617, 0.7588], ["O", "4e", 0.2897, 0.5147, 0.408], ["O", "4e", 0.4083, 0.2495, 0.9852], ["F", "4e", 0.0002, 0.6715, 0.9718], ["F", "4e", 0.4163, 0.0309, 0.5999]], "relaxed_in": "r²SCAN", "starting_structure": "a measured one from the Crystallography Open Database"}, "values": {"host_band_gap_eV": 4.53, "stable_charges": [1, 0, -1], "transition_levels": [{"charges": "+1/0", "above_valence_band_eV": 2.98, "below_conduction_band_eV": 1.56}, {"charges": "0/-1", "above_valence_band_eV": 4.43, "below_conduction_band_eV": 0.1}], "formation_energy_with_fermi_level_at_valence_band_top_eV": {"+1": -1.17, "0": 1.8, "-1": 6.23}, "formation_energy_with_fermi_level_in_mid_gap_eV": 1.1, "growth_for_these_energies": {"favours_the_defect": "most", "chemical_potentials_from_elements_at_0_K_eV": {"Cl": -1.2, "O": -1.65}, "in_equilibrium_with": ["Cl₂ gas at 1000 K and 1 bar", "elemental Te", "solid WO₃ from the Materials Project", "solid Ba₂WO₃F₄ from the Materials Project"]}, "unpaired_electrons": {"+1": 0, "0": 1, "-1": 0}, "capture_of_a_carrier": {"charge_before": 0, "captures": "hole", "zero_phonon_line_eV": 2.97, "relaxation_energy_eV": 0.97, "mean_phonon_energy_meV": 72, "huang_rhys_factor": 13.4, "classical_barrier_to_nonradiative_capture_eV": 1.04, "emission_peak_if_radiative_eV": 2.0, "emission_width_at_300_K_eV": 0.66}}, "ground_state": {"method": "r²SCAN", "program": "our DFT code", "energy_above_hull_meV_per_atom": 0, "magnetic_order": "none"}, "notes_on_the_results": {"notes": ["Aligned by the mean electrostatic potential, HSE06's valence-band top lies 0.53 eV below r²SCAN's, and its conduction-band bottom 0.42 eV above r²SCAN's, whose gap is 3.58 eV with the supercell's settings. These values leave out spin–orbit coupling, which narrows the ground state's gap by 0.05 eV. Unless it is said below, a deep level stays put while those edges move, so its depth changes by that edge's shift.", "At a charge of +1, it has 1 W at 2.34 Å, 1 O at 2.85 Å and 2 Ba at 3.09 to 3.21 Å, where O had 1 W at 1.75 Å, 2 Ba at 2.83 to 3.21 Å and 1 O at 3.03 Å, and lies 0.3 Å off the site. At a charge of 0, with one unpaired electron and 79% of the atoms' spin on one W, it has 1 W at 2.36 Å, 1 O at 2.85 Å, 2 Ba at 3.05 to 3.19 Å and 1 Te at 3.19 Å, where O had 1 W at 1.75 Å, 2 Ba at 2.83 to 3.21 Å, 1 O at 3.03 Å and 1 Te at 3.18 Å, and lies 0.3 Å off the site. At a charge of −1, it has 1 W at 2.37 Å, 1 O at 2.87 Å, 2 Ba at 3.03 to 3.17 Å and 1 Te at 3.17 Å, where O had 1 W at 1.75 Å, 2 Ba at 2.83 to 3.21 Å, 1 O at 3.03 Å and 1 Te at 3.18 Å, and lies 0.3 Å off the site.", "At a charge of 0 the defect can capture a hole from the valence-band top, which frees 2.97 eV. The atoms then move, by 2.7 amu^½ Å in mass-weighted distance, and give 0.97 eV to phonons, so the emission peaks at 2.00 eV. Of that relaxation, 0.37 eV is the correction for the cell's size, mostly for the ions' polarisation beyond it. The motion and its forces are only those within the cell. By the forces that set off that motion, the phonons' mean energy is 72 meV, and so the Huang–Rhys factor is 13. That makes the band 0.62 eV wide at half its height in the cold, and 0.66 eV at 300 K. The two states' parabolas cross 1.0 eV up, which is the classical barrier to capture without light. Any error in HSE06's gap passes into these energies. Stiff modes rule the phonons' mean energy, so the Huang–Rhys factor is a lower bound. The hole is taken from its band's edge, though by this method it first traps itself in this crystal, by 0.85 eV, which would lower the zero-phonon line by as much. In our tests in GaN, this method's emission peaks were 0.15 to 0.9 eV too low.", "Cl₂, F₂ and O₂ are taken as no richer than at 1000 K and 1 bar, and all else is at 0 K. With the Fermi level less than 1.17 eV above the valence-band top its energy is below zero, so it would form until it had pushed the Fermi level back. The supercell's shape and volume were held, and the strain around this Cl reaches its images, so the formation energies may be too high or too low.", "The level (0/−1) lies inside r²SCAN's own conduction band, and would leave the gap if it moved with that edge to HSE06's. The level (0/−1) lies so near the conduction-band bottom that the charge −1 may not be stable. By this method, the last electron at a charge of −1 is bound hardly more deeply, if at all, than one that traps itself in the perfect crystal, which gains 0.92 eV with its self-interaction avoided. So it may belong or pass to the host, and that charge may not be stable. Only the nearest neighbours are listed, so longer bonds may be left out. In such a compound of W, HSE06's gap may be too wide as well as too narrow, and the levels' depths err with it. The edges' error also passes into the formation energies of charged states, and of those with a shallow or localised carrier."], "on_the_method": {"known_error": "Twenty donors' levels were 0.15 eV from measured ones on average, but the seven deeper than 0.1 eV were 0.4 off and the worst 1.4; formation energies were 0.5 eV off for Schottky and Frenkel pairs, nearly all in halides, and a like calculation of neutral oxygen vacancies was 0.8 eV off."}}, "run_times": {"this_property": ["Our DFT code, r²SCAN single point (40 atoms, 16 k-points): 24 s on 4 vCPUs (AMD EPYC).", "Our DFT code, HSE06 single point with band energies (40 atoms, 8 k-points, bands at 1 k-point): 5.1 min on 16 vCPUs (AMD EPYC).", "Our DFT code, r²SCAN single point with band energies (40 atoms, 45 k-points, bands at 4 k-points): 18 s on 16 vCPUs (AMD EPYC).", "Our DFT code, r²SCAN DFPT Γ-point phonons, permittivity and Born charges with their ground state (40 atoms, 16 k-points, further k-points of its own for the field's response): 2.2 min on 16 vCPUs (AMD EPYC).", "pydefect, finite-size charge corrections, 13 runs: 2 to 3 s each on 4 vCPUs (AMD EPYC), summing to 37 s.", "Its runs, timed or not, include those on the perfect crystal, and any on an element, but not those behind its hull of competing phases."]}}